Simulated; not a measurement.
{"formula": "WTe3O12", "space_group": "P2", "property": "Bader charges", "method": {"name": "r²SCAN, with Bader's analysis of the density", "program": "our DFT code", "known_error": "In our tests on over 100 crystals, our DFT code's and VASP's mean charges of an element differed by 0.01 e in the median, and by about 0.3 e at most, in perchlorates, where our DFT code's match a calculation with all the electrons."}, "notes": ["Sites are numbered by element in the order of the structure's list, and are given only where an element's atoms differ by 0.05 e or more.", "A Bader charge is not an oxidation state: in a salt it's usually smaller, and in an alloy it also counts how the atoms share the space.", "Our own script averages the atoms' charges, and gives any maximum of the density on a bond between two like atoms of a non-metal or metalloid to those atoms.", "The values leave out spin–orbit coupling.", "The remaining notes are on the crystal's structure and ground state.", "The gap in r²SCAN is typically 20 to 30% too narrow, by our tests."], "values": {"mean_charges_e": {"W": 3.15, "Te": 3.45, "O": -1.13}, "charges_of_unlike_sites_e": {"O1": -1.1, "O2": -1.1, "O3": -1.19, "O4": -1.12, "O5": -1.12, "O6": -1.13}, "mean_basin_volumes_Å3": {"W": 8.9, "Te": 8.7, "O": 14.8}}, "structure": {"cell": {"a": 4.89, "b": 8.403, "c": 5.17, "beta": 92.93}, "sites": [["W", "1a", 0, 0, 0], ["Te", "1b", 0, 0.1882, 0.5], ["Te", "1c", 0.5, 0.6809, 0], ["Te", "1d", 0.5, 0.4995, 0.5], ["O", "2e", 0.2027, 0.1638, 0.1957], ["O", "2e", 0.2094, 0.0283, 0.696], ["O", "2e", 0.2535, 0.3472, 0.6345], ["O", "2e", 0.2573, 0.8445, 0.1041], ["O", "2e", 0.285, 0.5204, 0.177], ["O", "2e", 0.2918, 0.6657, 0.675]], "relaxed_in": "r²SCAN", "starting_structure": "a calculated one from the Alexandria database"}, "ground_state": {"method": "r²SCAN", "program": "our DFT code", "energy_above_hull_meV_per_atom": 73, "magnetic_order": "none"}, "notes_on_the_results": {"notes": ["The remaining notes are on the crystal's structure and ground state.", "Another structure of this formula, one from the Materials Project in space group P-1, lies 62 meV per atom below the crystal."]}, "run_times": {"this_property": ["Our DFT code, r²SCAN single point with Bader charges (16 atoms, 180 k-points): 14 s on 16 vCPUs (AMD EPYC)."]}}